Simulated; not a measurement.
{"formula": "ZrO(SeO4)", "space_group": "C2/c", "property": "dielectric response", "method": {"name": "r²SCAN perturbation theory, at 0 K", "program": "dft", "known_error": "In our tests against measurements, in r²SCAN, electronic permittivities under 5, in transition metals' compounds, were typically 10% off (4 crystals)."}, "notes": ["The indices and the reflectance, at normal incidence, hold well below the gap and above the vibrations, and the polarisability is by Clausius and Mossotti's relation. A single permittivity is a mean over directions, and the single index and the reflectance follow from the mean electronic permittivity. The principal indices are listed lowest first, and the birefringence is their spread.", "Tensors have x along a and y in the plane of a and b, and a Born tensor is that of the atom at its site's listed position, with a row for each direction of the field. An element's sites are numbered in the structure's order.", "The listed frequencies are harmonic, at Γ and transverse, with each degenerate set given once. Stability away from Γ wasn't calculated.", "The remaining notes are on the crystal's structure and ground state.", "The gap in r²SCAN is typically 20 to 30% too narrow, by our tests."], "caution": "Some of these results are doubtful; see the notes after them.", "structure": {"cell": {"a": 7.976, "b": 7.741, "c": 7.705, "beta": 119.19}, "sites": [["Zr", "4a", 0, 0, 0], ["Se", "4e", 0, 0.3872, 0.25], ["O", "4e", 0, 0.9394, 0.25], ["O", "8f", -0.0093, 0.2697, 0.067], ["O", "8f", 0.1888, 0.5109, 0.3402]], "relaxed_in": "r²SCAN", "starting_structure": "a calculated one from the Alexandria database"}, "values": {"static_permittivity": null, "electronic_permittivity": 3.43, "ionic_permittivity": null, "refractive_index": 1.85, "principal_refractive_indices": [1.743, 1.775, 2.022], "birefringence": 0.279, "reflectance_below_the_gap": 0.089, "electronic_polarisability_Å3_per_formula_unit": 11.1, "static_permittivity_tensor": null, "electronic_permittivity_tensor": [[3.37, 0, -0.39], [0, 3.04, 0], [-0.39, 0, 3.87]], "born_charges_e": [{"site": "Zr", "mean": 6.06, "tensor": [[6.02, -0.09, -1.36], [-1.23, 4.47, -0.35], [-1.46, 0.34, 7.7]]}, {"site": "Se", "mean": 4.02, "tensor": [[4.19, 0, 0.31], [0, 4.02, 0], [0.4, 0, 3.85]]}, {"site": "O1", "mean": -3.06, "tensor": [[-2.55, 0, 2.32], [0, -1.23, 0], [2.35, 0, -5.4]]}, {"site": "O2", "mean": -1.72, "tensor": [[-1.16, 0.53, 0.31], [0.46, -2.4, -0.71], [0.29, -0.95, -1.61]]}, {"site": "O3", "mean": -1.79, "tensor": [[-2.67, -0.51, -0.95], [-0.83, -1.23, -0.4], [-0.94, -0.22, -1.46]]}], "infrared_active_frequencies_cm-1": [44, 78, 83, 130, 149, 167, 167, 218, 249, 278, 312, 374, 388, 397, 424, 447, 449, 831, 839, 893, 926], "permittivity_that_each_adds": null, "other_optical_frequencies_cm-1": [58, 104, 132, 175, 178, 269, 278, 292, 315, 380, 389, 448, 460, 780, 847, 867, 941, 973], "highest_polar_longitudinal_frequency_cm-1": 1004}, "ground_state": {"method": "r²SCAN", "program": "dft", "energy_above_hull_meV_per_atom": 65, "magnetic_order": "none"}, "notes_on_the_results": {"notes": ["The static permittivity is too unsure to count as a result. It rests on a polar vibration so soft, at 44 cm⁻¹, that a small error in the forces would change it by more than a fifth. As calculated, the static permittivity would be 14.6 along b, and from 32.0 to 72.4 in the plane of a and c, with a mean of 39.7. The polar vibrations' mean frequency, weighted by what each adds and taken over inverse squares, is only roughly 57 cm⁻¹.", "The lowest optical vibration's kinetic energy is 90% O, and the highest one's 86% O and 14% Se.", "The structure's symmetry forbids piezoelectricity."]}, "run_times": {"this_property": ["r²SCAN DFPT Γ-point phonons, permittivity and Born charges with their ground state (14 atoms, 45 k-points, 96-point k-mesh for the field's response in a reduced basis): 9.7 min on 16 vCPUs (AMD EPYC)."]}}